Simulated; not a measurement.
{"fragment": "Al(C2H5)2I", "formula": "AlC4H10I", "face": "θ-CuAl₂(101)", "about": "Part of a network of reactions for the thermal atomic layer deposition of CuAl2 on itself. The slab was cut from the crystal at rev-vdW-DF2's lattice (a = 6.044, c = 4.870 Å), and is 6.3 Å thick, with its lowest 42% of atoms held and Al and Cu outermost. In rev-vdW-DF2 its surface energy is 20% above that of the lowest face that was tried, (001), at chemical potentials midway between those of the film's equilibria with its two neighbouring solids. In rev-vdW-DF2's tests of this slab with Cl, CO and an adatom, a finer k-mesh than the energies' moved an energy of adsorption by up to 0.03 eV (2.5%), a wider cell (where the site was the same) by 0.01 eV (1.1%), and more held layers by 0.11 eV (10.4%), where the percentages are of those energies' mean size. By rev-vdW-DF2's static energies this ending would take up more Al even at the film's Al-poor limit, so a lone fragment here binds to a face that would probably be partly covered. The film is taken to be this form of the crystal, though it may grow in another, or be amorphous.", "method": "Plane-wave PAW DFT. rev-vdW-DF2 made the structures and vibrations, from starts that learned potentials proposed, and r²SCAN+rVV10, optB88-vdW and RPBE are single points on those structures. optB88-vdW is close kin to rev-vdW-DF2, so their agreement shows little, and RPBE has no dispersion, so it binds large fragments too weakly. A star marks what is adsorbed. Each fragment is alone in its cell on a clean face, where a film that grows is crowded and rough. Energies are electronic, with no zero-point energy unless they say so. The slab is Al48Cu24, with its lowest 30 atoms held, in a cell of 1.41 nm² by 25 Å, with a dipole correction. Its k-mesh is 2×2 shifted for structures and 3×3 shifted for energies, which are extrapolated from a Gaussian smearing of 0.2 eV. Each energy had a search for lower electronic states. rev-vdW-DF2's also tested for a magnet, and the other methods have spin only where it found one. Free molecules and solids were relaxed in rev-vdW-DF2 too, in cells and meshes of their own, and each method has one cutoff for them and the slab. Atoms count as bonded within 1.22 times the sum of their covalent radii plus 0.1 Å, and hollows of different stacking aren't told apart. Wavenumbers are with the slab held still, so by the reduced mass the stretch of a bond to one of its atoms is too low, by up to about half where that atom is much the lighter.", "search": "The learned potential PET-MAD relaxed 112 starts, which were made by docking it at random sites. It then tried 96 changes to the lowest. Another learned potential relaxed 144 more starts. DFT relaxed 5 of the proposed structures.", "known_errors": ["Against 9 binding energies of H, O and small molecules on Ru, Rh and Ir, derived from measurements, the mean absolute error was 0.33 eV (29% of the mean size) in rev-vdW-DF2, 0.49 (43%) in r²SCAN+rVV10, 0.33 (29%) in optB88-vdW and 0.29 (25%) in RPBE. In rev-vdW-DF2, all of them were too strong. RPBE's error is mostly that of NH₃ and two alkanes, which it binds too weakly or not at all. In rev-vdW-DF2, 7 differences between them of over 0.2 eV (0.61 on average) were 25% off, and 100% had the right sign. So rev-vdW-DF2 missed our pass mark (0.2 eV and 25%, with differences under 50% off and 85% right in sign). Trends between faces are barely tested. No measured case had a halogen, a precursor or a large ligand, or was on Mo or a compound.", "In all 26 whole reactions that were checked against tabulated enthalpies (of metal halides, carbonyls and RuO₄), all four methods put the way from the gaseous precursor to the film too far uphill, by a mean 1.6 to 1.9 eV a molecule (47% to 57% of the mean size). Their spread doesn't show this error, and how it's shared among the steps is unknown.", "A random 75 early fragments were searched again, about three times as hard and from another seed. In rev-vdW-DF2 that found a state over 0.1 eV lower (3% of a mean formation energy) in 6 of them, by at most 0.8 eV. The larger ones among them had had about 50 to 65 starts on PET-MAD, where later ones have 112."], "first_starts_that_became_something_else_on_PET-MAD": {"Al(C2H5)2* + I*": 42, "Al(C2H5)I* + C2H5*": 3, "Al(C2H5)* + C2H5* + I*": 2}, "adsorption_energy_eV": {"reaction": "Al(C2H5)2I(g) → Al(C2H5)2I*", "rev-vdW-DF2": -1.67, "r²SCAN+rVV10": -1.94, "optB88-vdW": -1.73, "RPBE": -0.56, "range": "1.38 eV, 94% of their mean size (0.27 eV without RPBE)", "signs": "agree"}, "formation_energy_eV": {"reaction": "Al(solid) + 4 CH4(g) + HI(g) → Al(C2H5)2I* + 3.5 H2(g)", "rev-vdW-DF2": 0.16, "r²SCAN+rVV10": 0.16, "optB88-vdW": -0.11, "RPBE": 1.67, "range": "1.78 eV, 339% of their mean size (0.27 eV without RPBE)", "signs": "differ"}, "desorption": {"about": "Whole, by detailed balance with an ideal gas, assuming that every collision sticks with no barrier, on 15 sites a nm². It may react sooner. The adsorbate's atoms vibrate harmonically on a rigid slab, with imaginary modes and those under 50 cm⁻¹ raised to that, which understates the entropy of what is loosely bound.", "°C": [200, 300, 400], "rev-vdW-DF2_zero_point_change_on_adsorbing_eV": -0.01, "free_energy_of_adsorption_at_10_Pa_eV": {"rev-vdW-DF2": [-0.39, -0.13, 0.12], "r²SCAN+rVV10": [-0.65, -0.4, -0.14], "optB88-vdW": [-0.45, -0.19, 0.06], "RPBE": [0.73, 0.98, 1.24]}, "log10_rate_constant_per_s": {"rev-vdW-DF2": [-0.4, 2.6, 4.6], "r²SCAN+rVV10": [-3.2, 0.2, 2.6], "optB88-vdW": [-1.0, 2.0, 4.1], "RPBE": [11.5, 12.3, 12.9], "range": [14.7, 12.1, 10.3], "range_without_RPBE": [2.8, 2.4, 2.0]}}, "in_rev-vdW-DF2": {"bonded": "Al to 1 Al and 1 Cu; I to 1 Al and 1 Cu", "bonds_to_the_slab_Å": {"Al1–Cu(s)": [2.42], "Al1–Al(s)": [3.11], "I16–Al(s)": [2.66], "I16–Cu(s)": [2.87]}, "own_bonds_Å": {"Al1–C2": 1.99, "C2–C5": 1.54, "Al1–C9": 1.99, "C9–C12": 1.54}, "bader_charge_e": -0.09, "bader_charges_e": {"Al1": 2.0, "C2": -0.66, "C5": 0.02, "C9": -0.66, "C12": 0.02, "I16": -0.61}, "work_function_eV": {"clean": 4.6, "with_it": 4.49}, "d_band_centre_of_the_bonded_atoms_when_clean_eV": -3.3, "largest_move_of_a_slab_atom_Å": 0.19, "wavenumbers_cm-1": "23 35 36 39 52 56 59 73 99 111 123 178 181 226 243 286 520 565 620 638 881 904 919 928 967 971 1154 1158 1203 1208 1355 1358 1385 1391 1428 1434 1446 1449 2898 2901 2904 2904 2938 2940 2953 2956 2970 2973", "poses_and_their_eV_above_it_on_the_structures_mesh": [["Al to 1 Al and 1 Cu; I to 1 Al and 1 Cu", 0.0], ["Al to 1 Al and 1 Cu; I to 1 Al and 1 Cu", 0.25], ["Al to 1 Al and 1 Cu; I to 1 Al and 1 Cu", 0.27], ["Al to 1 Cu; I to 1 Al", 0.29]], "structure_Å": "Al1 0.00 0.00 2.07; C2 1.27 1.20 3.01; H3 1.39 0.80 4.04; H4 2.27 1.14 2.55; C5 0.79 2.66 3.07; H6 1.50 3.31 3.62; H7 -0.19 2.76 3.55; H8 0.70 3.10 2.06; C9 -1.43 -1.00 3.02; H10 -1.66 -1.93 2.48; H11 -1.02 -1.31 4.00; C12 -2.71 -0.17 3.21; H13 -3.14 0.15 2.25; H14 -2.52 0.75 3.79; H15 -3.49 -0.73 3.75; I16 2.09 -2.64 2.21; Cu(s) -0.22 0.09 -0.34; Al(s) 1.41 -1.64 -0.16; Cu(s) 2.86 -3.88 -0.27"}, "notes_on_the_results": {"doubts": ["It is 0.25 eV higher in rev-vdW-DF2 in the lowest pose found with no bond past the usual limit."]}, "run_times": ["a search for a fragment's poses with the learned potential PET-MAD (88 atoms): 601 s on 16 vCPUs (AMD EPYC).", "relaxations with a learned potential, and not DFT (88 atoms): 24 s on one shared H100.", "rev-vdW-DF2 relaxation of a slab, 6 runs (72 to 88 atoms): 53 to 700 s each on 16 vCPUs (AMD EPYC, Intel Xeon).", "rev-vdW-DF2 single point on a slab, with a search for lower electronic states, 3 runs (72 to 88 atoms): 18 to 341 s each on 16 vCPUs (AMD EPYC, Intel Xeon).", "r²SCAN+rVV10 single point on a slab, with a search for lower electronic states, 2 runs (72 to 88 atoms): 322 to 391 s each on 16 vCPUs (Intel Xeon).", "optB88-vdW single point on a slab, with a search for lower electronic states, 2 runs (72 to 88 atoms): 32 to 59 s each on 16 vCPUs (AMD EPYC, Intel Xeon).", "RPBE single point on a slab, with a search for lower electronic states, 2 runs (72 to 88 atoms): 27 to 73 s each on 16 vCPUs (AMD EPYC, Intel Xeon).", "rev-vdW-DF2 force constants of an adsorbate by finite differences in the DFT code, 3 runs (88 atoms): 656 to 966 s each on 16 vCPUs (Intel Xeon)."]}